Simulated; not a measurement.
{"formula": "Bi2Cu2Al2S3Cl8", "space_group": "P6_3/m", "property": "relaxed structure and formation energy", "method": {"name": "r²SCAN+rVV10", "program": "dft", "known_error": "On layered crystals in our tests, it missed measured formation enthalpies by 0.08 eV per atom and volumes by 1.9% on average. Its competing phases and elements may have used any of our builds. Put on one zero, their energies agreed within 0.13 meV per atom in nine of ten, but about one magnetic run in fifty ended in another state."}, "notes": ["A learned potential took the relaxation's first steps, and DFT finished it. No distortion of lower symmetry was looked for, except any that an order of spins or orbitals brings, so the crystal may be unstable against one.", "The values with spin–orbit coupling rest on a further run, with no atom moved. All the others leave it out. In our tests on four compounds of Pb, formation energies lay 0.12 eV per atom below measured enthalpies on average without the coupling, and 0.03 below with it.", "The hull is built from a list of measured and predicted phases of these elements, in the same method. Most of those were relaxed by a learned potential and then loosely by DFT, which in a few left the potential's cell as it was.", "In our tests the cohesive energies of 22 transition metals missed by 0.4 eV per atom on average, and a compound carries its elements' errors in proportion.", "Without spin–orbit coupling, which lowers free atoms of Tl, Pb, Bi and Po, the cohesive energy is too high.", "A label such as Cu1 counts that element's sites, in the structure's order.", "Our list of phases has no other structure of this formula, so none was compared.", "r²SCAN+rVV10 puts Cu's and Ag's filled d levels too high, so such a compound's gap is typically 1 to 2 eV too narrow, and can close.", "With spin–orbit coupling a gap in r²SCAN+rVV10 is usually too narrow, so it needn't be nearer the real one than the gap without."], "caution": "Some of these results are doubtful; see the notes after them.", "values": {"formation_energy_eV_per_atom": -1.198, "energy_above_hull_meV_per_atom": 8, "cohesive_energy_eV_per_atom": 3.58, "band_gap_eV": 1.44, "gap_is_direct": true, "least_direct_gap_eV": 1.44, "density_g_per_cm3": 3.86, "volume_Å3_per_atom": 24.77, "magnetic_order": "none", "formation_energy_with_spin_orbit_eV_per_atom": -1.167, "band_gap_with_spin_orbit_eV": 0.84, "least_direct_gap_with_spin_orbit_eV": 0.84, "dimensions_of_bonding": 2, "is_polar": false, "nearest_neighbours_Å": {"Al–Cl": 2.1, "Cu–S": 2.25, "Bi–S": 2.68}, "neighbours": {"Bi": "3 S at 2.68 Å and 3 Cl at 3.08 Å [1 more Cl at 3.61 Å]", "Cu1 and Cu2": "3 S at 2.25 Å [CuS₃ trigonal plane]", "Al": "4 Cl (1 at 2.10 and 3 at 2.16 Å) [AlCl₄ tetrahedron, angles 106 to 113°]", "S": "2 Cu at 2.25 Å (114° apart) and 2 Bi at 2.68 Å", "Cl1": "1 Al at 2.10 Å", "Cl2": "1 Al at 2.16 Å and 1 Bi at 3.08 Å (Al–Cl–Bi 112°)"}, "shortest_distances_of_other_pairs_Å": {"Bi–Bi": 3.47, "Cu–Cu": 3.77, "Cu–Al": 3.92}, "lowest_mixture_of_other_formulas": [{"formula": "AlCl3", "space_group": "C2/m", "share_of_atoms": 0.471, "formation_energy_eV_per_atom": -1.856, "structure_is_from": "the Materials Project"}, {"formula": "BiSCl", "space_group": "Pnma", "share_of_atoms": 0.353, "formation_energy_eV_per_atom": -0.831, "structure_is_from": "the Materials Project"}, {"formula": "Cu3S2", "space_group": "P-42_1m", "share_of_atoms": 0.147, "formation_energy_eV_per_atom": -0.267, "structure_is_by_analogy": true}, {"formula": "Cu", "share_of_atoms": 0.029}], "energy_above_that_mixture_meV_per_atom": 8}, "structure": {"cell": {"a": 6.538, "c": 22.747}, "sites": [["Bi", "4f", "1/3", "2/3", 0.6738], ["Cu", "2a", 0, 0, 0.25], ["Cu", "2c", "1/3", "2/3", 0.25], ["Al", "4f", "1/3", "2/3", 0.0775], ["S", "6h", 0.3532, 0.0203, 0.25], ["Cl", "4f", "1/3", "2/3", 0.515], ["Cl", "12i", 0.0871, 0.7592, 0.1146]], "relaxed_in": "r²SCAN+rVV10", "before_relaxation": {"source": "a calculated one from the Materials Project", "space_group": "P6_3/m", "cell": {"a": 6.61, "c": 23.422}, "sites": [["Bi", "4f", "1/3", "2/3", 0.6753], ["Cu", "2a", 0, 0, 0.25], ["Cu", "2c", "1/3", "2/3", 0.25], ["Al", "4f", "1/3", "2/3", 0.0774], ["S", "6h", 0.3547, 0.0221, 0.25], ["Cl", "4f", "1/3", "2/3", 0.5125], ["Cl", "12i", 0.0913, 0.7592, 0.115]]}}, "notes_on_the_results": {"notes": ["Through its 3 S and 3 Cl, Bi shares a face with 1 Bi, and corners with 6 Cu and 3 Al. Through its 3 S, each Cu shares corners with 6 Bi and 3 Cu (Cu–S–Cu 114°). Through its 4 Cl, Al shares corners with 3 Bi.", "The strongest bonds, judged by their lengths, form layers, and the shortest contact between those is Cl–Cl at 3.58 Å.", "The formation energy is relative to rhombohedral Bi, fcc Cu, fcc Al, orthorhombic S₈ and Cl₂ molecules.", "The relaxed crystal is itself among the listed phases, one from the Materials Project, and the Materials Project or the COD lists a sample in its space group.", "No moments survive from a start with parallel spins.", "The band gap is direct, at Γ.", "Its band edges weren't searched for again with spin–orbit coupling, so its gap with that may be too wide."]}, "run_times": {"relaxation_and_ground_state": ["The learned potential PET-MAD, first guess at the structure, which DFT may not use (34 atoms): 21 s on 4 vCPUs (AMD EPYC).", "r²SCAN+rVV10 single point (34 atoms, 16 k-points, spin-polarised): 11 s on 16 vCPUs (AMD EPYC).", "r²SCAN+rVV10 single point (34 atoms, 9 k-points): 14 s on 4 vCPUs (AMD EPYC).", "r²SCAN+rVV10 relaxation, 2 runs (34 atoms): 19 s (16 k-points, 8 steps) and 21 s (72 k-points, 2 steps) on 16 vCPUs (AMD EPYC).", "r²SCAN+rVV10 single point with band energies, 2 runs (34 atoms, 16 k-points): 8 s (bands at 3 k-points) and 19 s (bands at 32 k-points) on 16 vCPUs (AMD EPYC).", "r²SCAN+rVV10+SOC single point with band energies (34 atoms, 9 k-points, bands at 8 k-points): 23 s on 16 vCPUs (AMD EPYC).", "Together these used 29 vCPU-minutes."]}}